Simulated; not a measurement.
{"formula": "AgZnSn", "space_group": "I4/mmm", "property": "plasma frequency and Fermi velocity", "method": {"name": "r²SCAN", "program": "The DFT code and BoltzTraP2 26.3.1", "known_error": "In our tests on 28 metals, its plasma frequencies missed the measured ones by 13% in the median and were mostly too high, most of all in the magnets Fe and FeSn, at 1.7 and 2.6 times the measured."}, "notes": ["BoltzTraP2 interpolated the bands from 456 irreducible k-points. The sums over the Fermi surface are at 300 K, without spin–orbit coupling. The plasma frequency is Drude's, unscreened. All electrons are taken to have one mean free path λ, which isn't calculated. Correlations that make electrons heavier are left out.", "The remaining notes are on the crystal's structure and ground state.", "r²SCAN puts grey tin, the reference for Sn, about 0.1 eV per atom too far below white tin, the metal (against the real difference in Mehl et al., arXiv:2010.07168). So a metal's formation energy can be about 0.1 eV too high for each Sn atom, as our fit to measured intermetallics also finds, with a wide scatter. That changes its energy above the hull only where elemental Sn is a competing phase."], "values": {"plasma_frequency_eV": 7.08, "rms_fermi_velocity_1e5_m_per_s": 11.9, "resistivity_times_mean_free_path_1e-16_ohm_m2": 12.7, "lowest_plasma_frequency_eV": 6.31, "highest_plasma_frequency_eV": 7.43, "resistivity_times_mean_free_path_along_best_axis_1e-16_ohm_m2": 11.6, "resistivity_times_mean_free_path_along_worst_axis_1e-16_ohm_m2": 15.5}, "structure": {"cell": {"a": 3.09, "c": 24.876}, "sites": [["Ag", "4e", 0, 0, 0.1557], ["Zn", "4e", 0, 0, 0.2794], ["Sn", "4e", 0, 0, 0.4334]], "relaxed_in": "r²SCAN", "starting_structure": "a calculated one from the Alexandria database"}, "ground_state": {"method": "r²SCAN", "program": "dft", "energy_above_hull_meV_per_atom": 106, "magnetic_order": "none"}, "notes_on_the_results": {"notes": ["The plasma frequency is 7.43 eV in the ab plane and 6.31 along c, with a root mean square of 7.08. On their own k-mesh, these sums have 0.27 states per eV and atom at the Fermi level.", "The resistivity times λ is 11.6 × 10⁻¹⁶ Ω m² in the ab plane and 15.5 along c, with a harmonic mean of 12.7."]}, "run_times": {"this_property": ["r²SCAN single point with band energies, 2 runs (6 atoms, 400 k-points): 11 s (bands at 72 k-points) and 17 s (bands at 198 k-points) on 4 vCPUs (AMD EPYC).", "r²SCAN single point with band energies, 3 runs (6 atoms, 400 k-points): from 8 s (bands at 456 k-points) to 9 s (bands at 320 k-points) on 16 vCPUs (AMD EPYC), summing to 26 s.", "BoltzTraP2, band interpolation and Boltzmann transport, 3 runs (6 atoms, 4 bands): from 12 s (72 irreducible k-points) to 15 s (198 irreducible k-points) on 4 vCPUs (AMD EPYC), summing to 40 s.", "Together these used 11 vCPU-minutes."]}}